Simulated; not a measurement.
{"formula": "V6PdAs", "space_group": "Pm-3", "property": "Bader charges", "method": {"name": "r²SCAN, with Bader's analysis of the density", "program": "our DFT code", "known_error": "In our tests on over 100 crystals, our DFT code's and VASP's mean charges of an element differed by 0.01 e in the median, and by about 0.3 e at most, in perchlorates, where our DFT code's match a calculation with all the electrons."}, "notes": ["A Bader charge is not an oxidation state: in a salt it's usually smaller, and in an alloy it also counts how the atoms share the space.", "Our own script averages the atoms' charges, and gives any maximum of the density on a bond between two like atoms of a non-metal or metalloid to those atoms.", "Electrons between the atoms, as in an electride, count as an atom's unless the density has a maximum there."], "caution": "The crystal's structure or ground state is in some doubt; see the notes after the results.", "structure": {"cell": {"a": 4.757}, "sites": [["V", "6f", 0.2523, 0, 0.5], ["Pd", "1a", 0, 0, 0], ["As", "1b", 0.5, 0.5, 0.5]], "relaxed_in": "r²SCAN", "starting_structure": "a calculated one, made by putting other elements into a structure from the Materials Project or the Crystallography Open Database and relaxing it with the learned potential PET-OMat"}, "values": {"mean_charges_e": {"V": 0.56, "Pd": -1.83, "As": -1.52}, "mean_basin_volumes_Å3": {"V": 11.5, "Pd": 19.7, "As": 19.1}}, "ground_state": {"method": "r²SCAN", "program": "our DFT code", "energy_above_hull_meV_per_atom": 54, "magnetic_order": "ferromagnetic"}, "notes_on_the_results": {"notes": ["The remaining notes are on the crystal's structure and ground state.", "DFT often gives a metal weak moments that the real one lacks, so this one's may not be real."]}, "run_times": {"this_property": ["Our DFT code, r²SCAN single point with Bader charges (8 atoms, 864 k-points, spin-polarised): 49 s on 4 vCPUs (AMD EPYC)."]}}